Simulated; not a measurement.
{"formula": "MnSn5Br12", "space_group": "C2/m", "property": "band gap", "method": {"name": "HSE06, without phonons or spin–orbit coupling, but for the values that name the coupling", "program": "dft", "known_error": "We have no test on such magnets, and in our tests on 44 magnetic insulators of 3d metals HSE06 missed the measured gap by 0.7 eV on average."}, "notes": ["Whether the gap is direct is left open, since the calculated cell is nearly 3 copies of a smaller one, whose bands it folds together.", "Excitations within a partly filled d shell can absorb light far below this gap.", "That is with the moments along c, and is only an estimate, since a magnet's band edges may be other states in the two methods.", "The remaining notes are on the crystal's structure and ground state.", "r²SCAN+U+rVV10 can choose the wrong magnetic order, or give one to a crystal that really has none."], "caution": "The crystal's structure or ground state is in some doubt; see the notes after the results.", "structure": {"cell": {"a": 7.341, "b": 12.707, "c": 12.829, "beta": 78.95}, "sites": [["Mn", "2a", 0, 0, 0], ["Sn", "2d", 0, 0.5, 0.5], ["Sn", "4g", 0, 0.3333, 0], ["Sn", "4h", 0, 0.1663, 0.5], ["Br", "4i", 0.2158, 0, 0.3633], ["Br", "4i", 0.3454, 0, 0.8763], ["Br", "8j", 0.1108, 0.1523, 0.1236], ["Br", "8j", 0.2105, 0.3317, 0.3647]], "relaxed_in": "r²SCAN+U+rVV10 (U = 1.7 eV on Mn)", "starting_structure": "a calculated one from the Alexandria database"}, "values": {"band_gap_eV": 2.92, "gap_type": null, "least_direct_gap_eV": null, "band_gap_with_spin_orbit_eV": 2.86, "sizes_of_the_largest_moments_within_atomic_spheres_μB": {"Mn": 4.58}}, "ground_state": {"method": "r²SCAN+U+rVV10", "program": "dft", "energy_above_hull_meV_per_atom": 48, "band_gap_eV": 2.44, "band_gap_with_spin_orbit_eV": 2.38, "magnetic_order": "ferromagnetic", "kind_of_order_is_decided_in_this_method": false}, "notes_on_the_results": {"notes": ["The gap with spin–orbit coupling is HSE06's, less the 0.06 eV that the coupling takes from the gap in r²SCAN+U+rVV10 on this structure.", "The remaining notes are on the crystal's structure and ground state.", "The magnetic order is undecided, since the lowest states are too close to rank with confidence. The spins lie 7.3 Å or more apart and hardly couple, so they would be paramagnetic at all but the lowest temperatures."]}, "run_times": {"this_property": ["HSE06 single point with band energies (18 atoms, 12 k-points, bands at 5 k-points, spin-polarised): 73 s on 16 vCPUs (Intel Xeon).", "PBEsol+U single point (18 atoms, 9 k-points, spin-polarised): 11 s on 4 vCPUs (Intel Xeon).", "HSE06 single point (18 atoms, 12 k-points, spin-polarised): 44 s on 16 vCPUs (Intel Xeon).", "Together these used 32 vCPU-minutes."]}}